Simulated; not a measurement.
{"formula": "Sc4C2AsS", "space_group": "P-6m2", "property": "electric field gradients and quadrupole couplings", "method": {"name": "r²SCAN", "program": "dft", "known_error": "In our tests on 74 crystals, 83 quadrupole couplings of various elements lay typically 10% from the measured ones, and within 25% four times in five, though small ones can be far off."}, "notes": ["The gradients are for atoms at rest. Vzz is the tensor's principal value of largest size. A coupling is the size of eQVzz/h, for the isotope's tabulated quadrupole moment Q (Stone, IAEA, INDC(NDS)-0833, 2021). A site's number counts its element's sites in the structure's order."], "caution": "Some of these results are doubtful; see the notes after them.", "structure": {"cell": {"a": 3.419, "c": 12.506}, "sites": [["Sc", "2g", 0, 0, 0.3589], ["Sc", "2h", "1/3", "2/3", 0.163], ["C", "2i", "2/3", "1/3", 0.2604], ["As", "1a", 0, 0, 0], ["S", "1d", "1/3", "2/3", 0.5]], "relaxed_in": "r²SCAN", "starting_structure": "a calculated one from the Open Quantum Materials Database"}, "values": {"sites": {"Sc1": {"Vzz_1e21_V_per_m2": 0.02}, "Sc2": {"Vzz_1e21_V_per_m2": 0.07, "asymmetry": 0.0, "isotope": "45Sc", "quadrupole_coupling_size_MHz": 0.386, "highest_NQR_line_MHz": 0.083}, "C": {"Vzz_1e21_V_per_m2": 0.2, "asymmetry": 0.0}, "As": {"Vzz_1e21_V_per_m2": -22.1, "asymmetry": 0.0, "Vzz_axis": "along c", "isotope": "75As", "quadrupole_coupling_size_MHz": 166, "highest_NQR_line_MHz": 83.2}, "S": {"Vzz_1e21_V_per_m2": 2.16, "asymmetry": 0.0, "isotope": "33S", "quadrupole_coupling_size_MHz": 3.62, "highest_NQR_line_MHz": 1.81}}}, "ground_state": {"method": "r²SCAN", "program": "dft", "energy_above_hull_meV_per_atom": 64, "magnetic_order": "none"}, "notes_on_the_results": {"notes": ["By Löwdin's projections, As's p orbital along the axis of Vzz holds 1.49 electrons, and the two across it 1.18 each on average. These counts move charge from anions to cations, so they compare only between sites with like neighbours, and to about 0.03 electron. In our tests such counts followed large changes of a gradient, but not always those of about 10%.", "At Sc1, Sc2, C and S, a coarser mesh of k-points may change the gradient by up to a quarter, or by 0.04 × 10²¹ V/m² where it is small.", "At Sc1 the asymmetry comes out as 0.00, and 45Sc's coupling and highest NQR line as 0.129 and 0.028 MHz. Only Vzz is given as a value, and it shows only that the gradient is near zero, since in a metal so small a one may be mostly the k-mesh's noise."]}, "run_times": {"this_property": ["r²SCAN single point with electric field gradients (8 atoms, 4,032 k-points): 15 s on 16 vCPUs (AMD EPYC).", "r²SCAN single point with electric field gradients (8 atoms, 1,805 k-points): 25 s on 4 vCPUs (AMD EPYC).", "r²SCAN single point (8 atoms, 900 k-points): 25 s on 4 vCPUs (AMD EPYC).", "Together these used 7.3 vCPU-minutes."]}}